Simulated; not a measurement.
{"title": "Diffusion of Sb through ε-TaN, as an interstitial", "series": ["Guests in ε-TaN, between the sites", "Sb in conducting nitrides, between the sites"], "method": "Plane-wave PAW DFT in our DFT code, in a neutral periodic cell of the ideal crystal, of fixed size, at 0 K, with no zero-point energy or spin–orbit coupling. The learned potentials PET-MAD-S 1.6 and PET-OMat-S 1.0 proposed starting structures, and give none of the values. r²SCAN relaxed them with quicker settings: a 2×2×2 k-mesh, a smearing of 0.2 eV, coarser grids, larger cores for a host's late metals, and plane waves that fade out around 390 eV. r²SCAN's energies are single points at those structures, on a 5×4×4 mesh (interpolated from a coarser one) with that cutoff at 510 eV and a search for lower electronic and magnetic states, and are extrapolated from a smearing of 0.1 eV to none. PBEsol, RPBE and optB86b-vdW gave single points on the coarse mesh, with spin only where r²SCAN has moments and with those structures stretched to each one's own lattice, and take r²SCAN's correction for the mesh. Tantalum has 13 valence electrons.", "search": "As the barrier was high, each potential led a search of its own. In the one that is kept, the potential found 21 forms and tried 130 paths between them. Over both, r²SCAN made 97 relaxations, screened the saddles that could matter by single points, and made 103 climbing-image elastic bands, from bent starts. No saddle's vibrations were calculated. The search lets the guest push out a host atom that stays near, but adds no other defect to the ideal crystal. This is diffusion through the perfect lattice, while in a real film grain boundaries are often much faster.", "definitions": "The migration barrier is the highest saddle of the lowest path found on which the guest can travel without end, over the defect's lowest form. The highest saddle over the guest's own element is the solution energy plus the barrier. The guest comes from rhombohedral Sb. A relaxation volume is by how much the defect would swell the crystal at a fixed shape (which the bulk modulus also assumes), and directions are on the conventional cell's three axes.", "known_errors": "Interstitials' barriers in compounds haven't been checked against measurements. In tests, a final mesh 1.6 times as dense moved 9 barriers by 0.01 eV on average (0.4% of their size, and 0.03 eV at most), and 21 vacancies' formation energies by 0.03 eV on average (1.4% of their size, and 0.13 eV at most). Cells of twice the size moved 14 barriers by 0.09 eV on average (3.0% of their size, and 0.39 eV at most), and 12 vacancies' formation energies by 0.07 eV on average (2.3% of their size, and 0.29 eV at most). VASP in our DFT code's place moved 7 barriers by 0.01 eV on average (0.3% of their size, and 0.02 eV at most), and 4 vacancies' formation energies by 0.01 eV on average (0.3% of their size, and 0.02 eV at most). The search can miss a lower path or form. Of 53 routes that a test searched again, twice as hard and with other potentials, 4 ended with a saddle or a resting form over 0.1 eV lower, and 2 with one that much higher, by up to 23% of the barrier. ", "host": {"name": "ε-TaN", "structure": "the hexagonal ε phase", "space_group": "P-62m (189)", "r²SCAN lattice constants, Å": [5.201, 5.201, 2.909], "r²SCAN bulk modulus, GPa": 324, "supercell": "270 sites, at least 14.55 Å from their images", "formation energy, eV per atom": {"r²SCAN": -1.35, "PBEsol": -1.34, "RPBE": -0.98, "optB86b-vdW": -1.34}, "r²SCAN mean Bader charges, e": {"Ta": 1.72, "N": -1.72}, "r²SCAN chemical potentials, in eV from the pure elements'": {"Ta-rich": {"Ta": 0.0, "N": -2.7}, "N-rich": {"Ta": -2.7, "N": 0.0}}}, "values": {"migration barrier, eV": {"r²SCAN": 4.12, "PBEsol": 3.86, "RPBE": 3.73, "optB86b-vdW": 3.79}, "solution energy, eV": {"r²SCAN": 11.29, "PBEsol": 10.84, "RPBE": 10.58, "optB86b-vdW": 10.73}, "highest saddle over the guest's own element, eV": {"r²SCAN": 15.4, "PBEsol": 14.71, "RPBE": 14.32, "optB86b-vdW": 14.52}, "directions": "That barrier is for travel along [0 0 1] or any equivalent.", "migration barrier in all three dimensions (an upper bound), eV": {"r²SCAN": 4.77, "PBEsol": 4.6, "RPBE": 4.34, "optB86b-vdW": 4.52}, "agreement": "r²SCAN, PBEsol, RPBE and optB86b-vdW put the migration barrier from 3.73 to 4.12 eV, a spread of 9% of r²SCAN's value."}, "rates": {"about": "Each is log₁₀ of a rate in s⁻¹, as ν exp(−E/kT) with that functional's energy. ν is 7.7 THz, the frequency in a sine-shaped well of the limiting hop's r²SCAN height, length and mass. That leaves out the entropy and the number of equivalent hops, which can add two or more decades, and an error of 0.1 eV is 0.75 decades at 400 °C.", "one interstitial's passages over the highest saddle": {"100 °C": {"r²SCAN": -42.7, "PBEsol": -39.3, "RPBE": -37.5, "optB86b-vdW": -38.3}, "400 °C": {"r²SCAN": -17.9, "PBEsol": -16.0, "RPBE": -15.1, "optB86b-vdW": -15.5}, "800 °C": {"r²SCAN": -6.4, "PBEsol": -5.3, "RPBE": -4.6, "optB86b-vdW": -4.9}}}, "the lowest form, in r²SCAN": {"form": "The guest is on a site of N, 0.68 Å from its centre. Empty or shared site: Ta (1.4 Å from the guest). An atom of Ta (2.4 Å from the guest) lies off the sites, 2.04 Å from an atom of N. An atom of N (2.9 Å from the guest) lies off the sites, 2.01 Å from an atom of Ta.", "guest's nearest atoms' distances, Å": {"Ta": [2.43, 2.54, 2.54, 2.7, 2.7, 2.98], "N": [2.85, 2.85, 2.85, 2.87]}, "guest's Bader charge, e": -0.77, "guest's Bader volume, Å³": 20.4, "guest's moment, μB": 0.0, "relaxation volume, Å³": 27.9, "atoms around the guest (x y z from it, Å)": "Ta 1.16 2.01 0.70; Ta -2.14 -0.29 -1.32; Ta 0.82 -2.00 -1.32; Ta -2.06 -0.22 1.72; Ta 0.83 -1.90 1.72; N -0.36 -0.62 -2.75; N 2.37 -1.57 0.22; N -2.55 1.27 0.22; N -1.19 -2.05 1.62; Ta 0.66 1.15 -2.67; N 2.97 1.20 0.24; N -0.45 3.18 0.23; N -0.27 -0.46 3.23; N 0.22 -3.39 0.16; N -3.05 -1.50 0.16"}, "the highest saddle, in r²SCAN": {"on a hop in which": "an atom of N moves 1.93 Å and the guest moves 1.41 Å", "guest's nearest atoms' distances, Å": {"N": [2.0, 2.03], "Ta": [2.45, 2.54]}, "guest's Bader charge, e": 0.28, "guest's Bader volume, Å³": 17.7, "guest's moment, μB": 0.02, "relaxation volume, Å³": 32.8, "atoms around the guest (x y z from it, Å)": "N 0.36 0.03 -1.96; N 0.39 -0.08 1.99; Ta -2.42 0.36 0.06; Ta 1.71 -1.87 0.13; Ta 1.41 1.70 -1.57; Ta 1.40 1.65 1.66; N -1.99 1.65 -1.54; N -1.98 1.64 1.65; N -2.41 -1.24 -1.43; N -2.40 -1.24 1.55; Ta -1.38 0.08 -2.93; Ta -1.35 0.06 3.02; Ta -1.36 3.06 0.06; N 0.73 -3.00 -1.43; N 2.93 -1.20 -1.45; N 0.74 -3.02 1.58"}, "path": {"about": "Energies here are r²SCAN's with the quicker settings, over form A, which is the lowest with the final ones. These hops can be repeated without end, and each round advances the guest by 2.91 Å along [0 0 1] on average.", "forms": {"A": {"energy, eV": 0.0, "form": "The guest is on a site of N, 0.68 Å from its centre. Empty or shared site: Ta (1.4 Å from the guest). An atom of Ta (2.4 Å from the guest) lies off the sites, 2.04 Å from an atom of N. An atom of N (2.9 Å from the guest) lies off the sites, 2.01 Å from an atom of Ta."}, "B": {"energy, eV": 0.02, "form": "The guest is on a site of N, 0.67 Å from its centre. Empty or shared site: Ta (1.4 Å from the guest). An atom of Ta (2.4 Å from the guest) lies off the sites, 2.04 Å from an atom of N. An atom of N (2.7 Å from the guest) lies off the sites, 2.01 Å from an atom of Ta."}, "C": {"energy, eV": 2.19, "form": "The guest lies off the sites, 0.73 Å from the nearest. Empty or shared sites: N (0.7 Å from the guest), Ta (1.5 Å from the guest), N (2.6 Å from the guest). An atom of Ta (2.4 Å from the guest) lies off the sites, 2.04 Å from an atom of N. An atom of N (2.6 Å from the guest) lies off the sites, 2.04 Å from an atom of Ta. An atom of N (4.1 Å from the guest) lies off the sites, 1.95 Å from an atom of Ta."}, "D": {"energy, eV": 0.48, "form": "The guest is on a site of N, 0.63 Å from its centre. Empty or shared site: Ta (1.5 Å from the guest). An atom of Ta (2.4 Å from the guest) lies off the sites, 2.04 Å from an atom of N. An atom of N (4.4 Å from the guest) lies off the sites, 1.99 Å from an atom of Ta."}, "E": {"energy, eV": 0.42, "form": "The guest is on a site of N, 0.59 Å from its centre. Empty or shared site: Ta (1.5 Å from the guest). An atom of Ta (2.4 Å from the guest) lies off the sites, 1.97 Å from an atom of N. An atom of N (3.0 Å from the guest) lies off the sites, 1.97 Å from an atom of Ta."}, "F": {"energy, eV": 0.49, "form": "The guest is on a site of N, 0.58 Å from its centre. Empty or shared site: Ta (1.5 Å from the guest). An atom of N (2.3 Å from the guest) lies off the sites, 2.03 Å from an atom of Ta. An atom of Ta (2.5 Å from the guest) lies off the sites, 2.04 Å from an atom of N."}, "G": {"energy, eV": 3.83, "form": "The guest lies off the sites, 1.47 Å from the nearest. Empty or shared sites: Ta (1.5 Å from the guest), Ta (1.5 Å from the guest). An atom of Ta (2.5 Å from the guest) lies off the sites, 2.06 Å from an atom of N. An atom of Ta (2.5 Å from the guest) lies off the sites, 2.05 Å from an atom of N."}, "H": {"energy, eV": 1.21, "form": "The guest is on a site of N, 0.55 Å from its centre. Empty or shared sites: Ta (1.5 Å from the guest), N (3.2 Å from the guest). An atom of N (2.1 Å from the guest) lies off the sites, 2.01 Å from an atom of Ta. An atom of N (2.1 Å from the guest) lies off the sites, 2.01 Å from an atom of Ta. An atom of Ta (2.5 Å from the guest) lies off the sites, 2.12 Å from an atom of N."}}, "hops": [{"from": "A", "to": "B", "in which": "an atom of Ta moves 0.91 Å", "top, eV": 0.3}, {"from": "B", "to": "C", "in which": "an atom of N moves 2.09 Å", "top, eV": 3.36}, {"from": "C", "to": "D", "in which": "an atom of N moves 2.11 Å", "top, eV": 3.72}, {"from": "D", "to": "E", "in which": "an atom of N moves 2.26 Å and an atom of N moves 2.25 Å", "top, eV": 3.91}, {"from": "E", "to": "F", "in which": "an atom of N moves 2.17 Å", "top, eV": 2.66}, {"from": "F", "to": "G", "in which": "an atom of N moves 1.93 Å and the guest moves 1.41 Å", "top, eV": 4.08}, {"from": "G", "to": "F", "in which": "an atom of N moves 1.93 Å and the guest moves 1.41 Å", "top, eV": 4.08}, {"from": "F", "to": "H", "in which": "an atom of N moves 2.38 Å", "top, eV": 3.09}, {"from": "H", "to": "F", "in which": "an atom of N moves 2.38 Å", "top, eV": 3.09}, {"from": "F", "to": "E", "in which": "an atom of N moves 2.17 Å", "top, eV": 2.66}, {"from": "E", "to": "D", "in which": "an atom of N moves 2.26 Å and an atom of N moves 2.25 Å", "top, eV": 3.91}, {"from": "D", "to": "C", "in which": "an atom of N moves 2.11 Å", "top, eV": 3.72}, {"from": "C", "to": "B", "in which": "an atom of N moves 2.09 Å", "top, eV": 3.36}, {"from": "B", "to": "A", "in which": "an atom of Ta moves 0.91 Å", "top, eV": 0.3}]}, "run_times": ["r²SCAN relaxation of the perfect supercell, in our DFT code (270 atoms): 568 s on 16 vCPUs (AMD EPYC).", "r²SCAN single points at the full cutoff, on the fine mesh with a search for lower electronic states, and on the coarse mesh, in our DFT code (270 atoms): 63 s on one H200.", "single points in PBEsol, RPBE, optB86b-vdW, in our DFT code (270 atoms): 1,193 s on 8 vCPUs (AMD EPYC).", "relaxations of a reference crystal or molecule in each functional, in our DFT code, 8 runs (1 to 6 atoms): 5 to 84 s each on 8 vCPUs (AMD EPYC, Intel Xeon).", "a search for forms and paths with the learned potential PET-OMat-S 1.0, which only proposes structures, 2 runs (271 atoms): 6,212 to 6,270 s each on 8 vCPUs (AMD EPYC).", "a stretch of the search for the lowest path, which is many r²SCAN relaxations and elastic bands, in our DFT code, 5 runs (271 atoms): 188 to 2,920 s each on one H100.", "a search for forms and paths with the learned potential PET-MAD-S 1.6, which only proposes structures (271 atoms): 16,629 s on 16 vCPUs (AMD EPYC).", "r²SCAN single points at the full cutoff, on the fine mesh with a search for lower electronic states, and on the coarse mesh, in our DFT code, 6 runs (271 atoms): 78 to 175 s each on one H100.", "single points in PBEsol, RPBE, optB86b-vdW, in our DFT code (271 atoms): 137 s on one H100."]}